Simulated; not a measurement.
{"formula": "C6H5Br3Se", "space_group": "C2/c", "property": "surface energy and band edges", "of": {"face": "(1 1 0)", "termination": "H, with H2Br2 at 0.34 Å beneath it as cut"}, "method": {"name": "r²SCAN+rVV10 on a slab, with HSE06 for the band edges that are marked so", "program": "dft", "known_error": "In our tests on ten faces, ionisation energies were on average 0.4 eV off in HSE06 and 0.8 in r²SCAN, and up to 1.1 and 1.7 too low (MgO), and seven faces' affinities 0.3 and 0.4 eV off on average, and up to 0.9 and 1.2; the surface energy is untested."}, "notes": ["The band edges are the crystal's own, and leave out the face's states in the gap.", "Layers, chains or molecules can stay where the learned potential left them, with forces under the limit, so the outer atoms' moves are unsure.", "The cut breaks 4.1 Br–Br (2.98 to 3.00 Å) bonds per nm², for the two new faces together.", "The slab is bare and stoichiometric. A learned potential (PET-OMat) chose its cut and starting positions, from which r²SCAN+rVV10 relaxed it, with its middle held. A reconstruction may have been missed.", "The remaining notes are on the crystal's structure and ground state.", "The gap in r²SCAN+rVV10 is typically 20 to 30% too narrow, by our tests."], "values": {"surface_energy_J_per_m2": 0.13, "ionisation_energy_eV": 6.62, "electron_affinity_eV": 4.8, "ionisation_energy_hse06_eV": 6.89, "electron_affinity_hse06_eV": 4.54, "gap_at_face_eV": 1.69, "filled_surface_states_above_valence_top_eV": 0.13, "tensile_surface_stress_averaged_over_directions_N_per_m": -0.1, "outer_atoms_move_out_from_slab_middle_A": {"H": -0.16}}, "structure": {"cell": {"a": 11.316, "b": 22.264, "c": 8.004, "beta": 110.8}, "sites": [["C", "8f", 0.0459, 0.131, 0.0245], ["C", "8f", 0.054, 0.2393, 0.0231], ["C", "8f", 0.0776, 0.2418, 0.544], ["C", "8f", 0.0851, 0.1346, 0.5427], ["C", "8f", 0.1153, 0.1842, 0.0577], ["C", "8f", 0.1484, 0.1894, 0.5771], ["H", "8f", 0.0938, 0.0881, 0.0505], ["H", "8f", 0.1079, 0.2806, 0.0464], ["H", "8f", 0.125, 0.285, 0.5719], ["H", "8f", 0.2178, 0.1817, 0.1096], ["H", "8f", 0.2507, 0.1912, 0.6297], ["Se", "8f", 0.1815, 0.0607, 0.5912], ["Br", "4e", 0, 0.6197, 0.25], ["Br", "4e", 0, 0.9995, 0.25], ["Br", "8f", 0.1779, 0.4139, 0.1132], ["Br", "8f", 0.1782, 0.4144, 0.5638]], "relaxed_in": "r²SCAN+rVV10", "starting_structure": "a measured one from the Crystallography Open Database", "slab": {"atoms": 180, "thickness_A": 28.7, "surface_cell": {"a": 8.0, "b": 12.49, "gamma": 99.3}}}, "ground_state": {"method": "r²SCAN+rVV10", "program": "dft", "energy_above_hull_meV_per_atom": 134, "magnetic_order": "none"}, "run_times": {"this_property": ["The learned potential PET-OMat, first guess at the structure, which DFT may not use (60 atoms): 19 s on 4 vCPUs (AMD EPYC).", "The learned potential PET-OMat, screening and relaxations of candidate slabs, 4 runs: from 4.0 min (at most 128 atoms, 1 face) to 20 min (at most 128 atoms, 9 faces) on 16 vCPUs, summing to 45 min.", "r²SCAN+rVV10 relaxation in a fixed cell, 11 runs (4 k-points, cell with vacuum): from 29 s (60 atoms, 6 steps) to 5.7 min (180 atoms, 8 steps) on 16 vCPUs (Intel Xeon), summing to 19 min.", "r²SCAN+rVV10 single point, 19 runs: from 14 s (60 atoms, 4 k-points, cell with vacuum) to 95 s (180 atoms, 6 k-points, cell with vacuum) on 16 vCPUs (Intel Xeon), summing to 11 min.", "r²SCAN+rVV10 single point with band energies, 7 runs: from 11 s (60 atoms, 12 k-points, bands at 1 k-point) to 3.8 min (180 atoms, 4 k-points, bands at 14 k-points, cell with vacuum) on 16 vCPUs (Intel Xeon), summing to 11 min.", "HSE06 single point with band energies (60 atoms, 9 k-points, bands at 5 k-points): 43 s on 32 vCPUs (Intel Xeon).", "HSE06 single point, 5 runs (cell with vacuum): from 86 s (60 atoms, 4 k-points) to 4.2 min (120 atoms, 2 k-points) on 16 vCPUs (Intel Xeon), summing to 10 min.", "Together these used 26 vCPU-hours.", "These runs were for 6 cuts of its faces together."]}}